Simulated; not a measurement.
{"property": "capture of carriers at a defect's level", "host": "bixbyite In₂O₃", "formula": "In2O3", "space_group": "Ia-3", "defect": "Ru on a site of In", "symbol": "Ru_In", "level": "(+1/0)", "lies_on": "site 1 of In's 2 kinds (6 O at a mean 2.18 Å in the crystal)", "series": ["Capture at the levels of Ru_In in bixbyite In₂O₃", "Capture at the (+1/0) level of Ru_In in bixbyite In₂O₃, alone and with a neighbouring defect", "Capture at the (+1/0) level of defects on a site of In in bixbyite In₂O₃", "Capture at the (+1/0) level of Ru on a cation's site, in several hosts"], "method": "Every value is calculated by DFT, and not measured, in our plane-wave PAW DFT code. Each is under its method's name: the screened hybrid HSE06; DD-r²SCAN, which is r²SCAN with a share of 1/ε∞ = 0.232 of unscreened exact exchange; the middle-range hybrid HISS; or plain r²SCAN, whose gap is too narrow. The cell has 160 sites, on r²SCAN's lattice, with one mean-value k-point and smooth cutoffs centred on 510 eV (HSE06 and HISS) and 540 eV (DD-r²SCAN and r²SCAN). Each charge's start came from a search of many sites, shapes and spins in r²SCAN and HSE06. HSE06 relaxed those starts. To find two states that a downhill path joins, one charge's structure is then given the other charge and relaxed. Each method relaxed both states at those spins, and followed each along the line through the minima, with closed shells kept unpolarised. Lower electronic states were searched for at both minima's structures, and not at the other points. The points take a looser SCF tolerance than the default, which moved a test's energy by under 0.2 meV. Where the carrier leaves its orbital on the defect, the difference of the two curves is extended as a straight line. Levels have Kumagai and Oba's correction (Phys. Rev. B 89, 195205), and count from that method's own band edges. The ions beyond the cell are added, as a second vibration that a point charge displaces, to the relaxation energies, Huang–Rhys factors, light, barriers and cross-sections. Cross-sections follow Alkauskas, Yan and Van de Walle (Phys. Rev. B 90, 075202), on each method's anharmonic curves. All take HSE06's electron–phonon coupling with the bands within 26 meV of the edge, uncorrected for the cell's charge, and a point charge's Sommerfeld factor at HSE06's harmonic mean mass. That analysis is by our own code. There is no spin–orbit coupling, dispersion term, vibrational entropy or narrowing of the gap by vibrations.", "lab_check": {"result": "This kind missed most of the marks that were set before it was compared with measurements. Only its levels passed. The figures are HSE06's, mostly for Si, Ge and GaN, and no gate oxide or silicon nitride was checked.", "levels": "Passed in HSE06 and DD-r²SCAN, and missed in the other two. 55 of 57 were found, and missed by 0.13 eV on average (10% of the gap), and by up to 0.67. DD-r²SCAN's missed by 0.13, HISS's by 0.18 and r²SCAN's by 0.28. Differences within a host missed by 0.14 eV, which is 90% of their mean size, though those over 0.2 eV had the right sign in 93% of pairs. The only three in oxides (Ga₂O₃ and ZnO) were all about 0.4 eV too shallow (34 to 71% of their depth). HSE06's gaps of GaN and AlN are 8% too narrow, and the other hybrids' 5 to 16% too wide. Oxides' gaps may be further off.", "relaxation_energies": "Missed. 20 were too large by 0.17 eV on average (53% of the measured mean), as an offset and not a factor, and the other hybrids' were larger still. In GaN about 0.07 eV of that comes from how the measured ones are defined. Changes within a host were good to 28%, and those over 0.1 eV had the right sign in 96% of pairs. Ten phonon energies were 37% too low, largely as they leave out the ions beyond the cell.", "light": "Missed. All 16 energies were too low, by 0.45 eV on average (17%; DD-r²SCAN's missed by 12% and HISS's by 11%) and by up to 1.3 in ZnO, though changes over 0.2 eV within a host all had the right sign. Ten widths in GaN were within 11% on average, but their order was unreliable.", "cross_sections": "Missed badly. 30 of 44 got a value. The 16 that release under three times their relaxation energy were off by a median factor of 10, and by up to 10⁵. The other 14 were off by a median factor of about 6,000, and by up to 10¹⁰ or more, nearly all too low, as were all 7 at attractive centres.", "barriers": "Missed. The cross-sections' own had a value for only 11, which missed by 0.02 eV on average, or as much as their size. Of the 16 classical barriers on the curves, 8 were under 0.1 eV, and the rest were 0.12 to 2.3 eV. So a high barrier or a small cross-section here doesn't show that the real capture is slow."}, "known_error": "A random sample, of 69 levels of 25 defects, was repeated in HSE06 in a cell about twice as large, at one k-point. In gaps over 2 eV the levels moved by 0.3% of the gap on average, the relaxation energies by 1.5% of their mean and the barriers by 5% of theirs. In narrower gaps those were 1.3%, 7% and 27%, the last mostly in a few cases. Cross-sections typically moved under twofold, but at worst by over 10⁵ (in Ge). By the later, fuller set of those repeats, about one in nine distances between the minima, and one in seven Huang–Rhys factors, moved by 10% or more. Searching 26 crossings in all coordinates changed their barriers by about 20% of their mean, and lowered 5 by over 0.1 eV. In a small cell, VASP's HSE06 repeated 172 sums of the two relaxation energies to 0.3% of their mean in the wider gaps, and to 0.5% in the narrower. In one more it ended in another electronic state, and was 55% higher. A barrier that rests on an extended curve is rough. Searching 47 defects again, with three times the random moves, found a state that was over 0.1 eV lower at 5 of their 154 stable charges (3%), all in oxides.", "definitions": "Q is the mass-weighted distance along the straight line from the higher charge's minimum (x = 0) to the lower's (x = 1). A charge's relaxation energy is its energy at the other's structure above its own minimum. Its phonon energy is from the cell's curvature along Q about that minimum, and its Huang–Rhys factor counts the phonons in its relaxation. A barrier on the curves is the least classical energy at which the two states meet, with the carrier at its band's edge. Tunnelling or a crossing off the line can make a real activation energy far lower, and a repulsive centre's field adds to it. Marcus's is (released − λ)²/4λ, for the mean relaxation energy λ, where the two are within twofold. A capture is inverted if it releases more than the final charge's relaxation energy. Light's energies are vertical ones, between the level and that band's edge. They're given where they lie in the gap and both charges keep the carrier on the defect, and don't show that it glows. A width is at half height, for a Gaussian. It takes one vibration along the line for all those in the cell, and so is narrower than they would give wherever soft and stiff ones both take part. A cross-section is for direct capture by many phonons alone, into one final structure, and is the coefficient over √(3kT/m), with the density-of-states mass. It leaves out capture through excited or hydrogen-like states, other vibrations, Auger capture and light, so a real one can be far larger. The carrier is taken to be in its band, though many oxides trap holes by themselves. A host's atom between the sites, with an empty site beside it, has sometimes just swung aside by about 1 Å, with its bonds whole. A small v is a vacancy.", "notes_with_values_in_HSE06_unless_they_name_another_method": ["In this host HSE06 traps a hole with no defect, about 0.12 eV from its band's edge. So a defect binds one only by as much as its level is deeper than that.", "Some of these results are doubtful; see the notes after them."], "band_gap_eV": {"HSE06": 2.6, "DD-r²SCAN": 3.52, "HISS": 3.55, "r²SCAN": 1.67}, "level_above_valence_band_eV": {"HSE06": 2.47, "DD-r²SCAN": 2.94, "HISS": 2.78, "r²SCAN": 1.97}, "distance_between_the_minima_u½Å": {"HSE06": 1.42, "DD-r²SCAN": 1.4, "HISS": 1.47, "r²SCAN": 1.25}, "longest_move_of_an_atom_Å": {"HSE06": 0.13, "DD-r²SCAN": 0.13, "HISS": 0.14, "r²SCAN": 0.1}, "part_of_each_relaxation_energy_from_ions_beyond_the_cell_eV": 0.22, "states": [{"charge": 1, "net_spin_μB": 2, "structure_in_HSE06": "One Ru lies on a 6-fold site of In, with 6 O at 1.97 to 2.05 Å.", "relaxation_energy_eV": {"HSE06": 0.73, "DD-r²SCAN": 0.77, "HISS": 0.85, "r²SCAN": 0.6}, "phonon_energy_meV": {"HSE06": 48, "DD-r²SCAN": 50, "HISS": 51, "r²SCAN": 46}, "Huang_Rhys_factor": {"HSE06": 14.0, "DD-r²SCAN": 14.0, "HISS": 15.0, "r²SCAN": 11.0}}, {"charge": 0, "net_spin_μB": 1, "structure_in_HSE06": "One Ru lies on a 6-fold site of In, with 6 O at 2.09 Å.", "relaxation_is_a_rough_one_from_an_extended_curve_in": "r²SCAN", "relaxation_energy_eV": {"HSE06": 0.73, "DD-r²SCAN": 0.78, "HISS": 0.86, "r²SCAN": 0.51}, "phonon_energy_meV": {"HSE06": 45, "DD-r²SCAN": 48, "HISS": 48, "r²SCAN": 43}, "Huang_Rhys_factor": {"HSE06": 14.0, "DD-r²SCAN": 15.0, "HISS": 16.0, "r²SCAN": 9.8}}], "electron_capture": {"reaction": "Ru_In(+1) + e⁻ → Ru_In(0)", "centre": "attractive", "energy_released_eV": {"HSE06": 0.14, "DD-r²SCAN": 0.58, "HISS": 0.77, "r²SCAN": -0.31}, "barrier_on_the_curves_eV": {"DD-r²SCAN": 0.01, "HISS": 0.0}, "Marcus's_barrier_eV": {"HSE06": 0.12, "DD-r²SCAN": 0.01, "HISS": 0.0, "r²SCAN": 0.33}, "absorbed_light_that_frees_the_carrier_eV": {"HSE06": 0.86, "DD-r²SCAN": 1.35, "HISS": 1.62, "r²SCAN": 0.29}, "doubts_on_the_cross_section": "The coupling along the line is very weak, as it is where symmetry forbids it, so other vibrations, or a band just past the edge, may carry the capture. The coupling is that of one of several orbitals of nearly the same energy, so the carrier's own may differ. An attractive centre often captures much faster through its hydrogen-like states.", "direct_multiphonon_cross_section_at_300_K_cm²": {"HSE06": 5.4e-19, "r²SCAN": 3.2e-22}, "in_HSE06": {"coupling_eV_per_u½Å": 0.0029, "coupling_taken_at": "Ru_In(+1)", "Sommerfeld_factor_at_300_K": 7.3, "coefficient_at_300_K_cm³_per_s": 1.4e-11, "cross_section_cm²": {"150 K": 2.1e-19, "450 K": 9.8e-19}, "its_activation_energy_near_300_K_eV": 0.04}}, "hole_capture": {"reaction": "Ru_In(0) + h⁺ → Ru_In(+1)", "centre": "neutral", "energy_released_eV": {"HSE06": 2.47, "DD-r²SCAN": 2.94, "HISS": 2.78, "r²SCAN": 1.97}, "barrier_rests_on_an_extended_curve_in": "HSE06, DD-r²SCAN, HISS and r²SCAN", "Marcus's_barrier_eV": {"HSE06": 1.03, "DD-r²SCAN": 1.51, "HISS": 1.09, "r²SCAN": 0.91}, "emitted_light_eV": {"HSE06": 1.74, "DD-r²SCAN": 2.17, "HISS": 1.93, "r²SCAN": 1.37}, "its_width_at_0_K_eV": {"r²SCAN": 0.42}, "doubts_on_the_cross_section": "In HSE06 the capture releases over three times its relaxation energy, where one vibration gives far too little, and other routes usually take over. The coupling is that of one of several orbitals of nearly the same energy, so the carrier's own may differ.", "direct_multiphonon_cross_section_at_300_K_cm²": {"HSE06": 8.9e-24, "DD-r²SCAN": "under 1e-24", "HISS": 2.5e-24, "r²SCAN": 4.6e-22}, "in_HSE06": {"coupling_eV_per_u½Å": 0.014, "coupling_taken_at": "Ru_In(+1)", "Sommerfeld_factor_at_300_K": 1.0, "coefficient_at_300_K_cm³_per_s": 4.7e-17, "cross_section_cm²": {"150 K": "under 1e-24", "450 K": 1.4e-22}, "its_activation_energy_near_300_K_eV": 0.15}}, "agreement_between_methods": {"the_level_lies": {"in the gap's upper half": "HSE06, DD-r²SCAN and HISS", "outside the gap": "r²SCAN"}, "the_lower_barrier_on_the_curves_is": {"the electron's": "HSE06, DD-r²SCAN, HISS and r²SCAN"}, "the_electron's_capture_is": {"not inverted": "HSE06, DD-r²SCAN, HISS and r²SCAN"}, "the_hole's_capture_is": {"inverted": "HSE06, DD-r²SCAN, HISS and r²SCAN"}, "range_of_λ_among_the_hybrids_as_percent_of_its_mean": 15}, "atoms_in_HSE06": {"orbital_that_takes_the_carrier": "By Löwdin's projections at x = 0.5 and one k-point, which can make like atoms differ, it has 80% on Ru1 (mostly d), and 0% on the half of the atoms that is furthest from the defect.", "bonds_and_near_distances_that_change_most_Å_from_+1_to_0": ["O1–Ru1 1.972 → 2.088", "O2–Ru1 1.973 → 2.088", "In4–O1 2.303 → 2.214", "O2–In3 2.303 → 2.214", "In1–O1 2.292 → 2.214", "O2–In2 2.292 → 2.214"], "columns": "atom | place at x = 0, in Å from the defect's middle | move to x = 1, in Å | moments at x = 0 and 1, in μB | Bader charges likewise", "nearest_atoms": ["Ru1 | 0.00 0.00 0.00 | 0.00 0.00 0.00 | 1.60 0.89 | 1.95 1.60", "O1 | -1.25 0.82 -1.29 | -0.06 0.10 -0.06 | 0.10 0.01 | -1.21 -1.25", "O2 | 1.25 -0.82 1.29 | 0.06 -0.10 0.06 | 0.10 0.01 | -1.21 -1.25", "O3 | -1.34 -1.27 0.88 | -0.01 -0.03 0.04 | 0.02 0.01 | -1.22 -1.25", "O4 | 1.34 1.27 -0.88 | 0.01 0.03 -0.04 | 0.02 0.01 | -1.22 -1.25", "O5 | -0.88 1.32 1.30 | -0.04 0.03 0.01 | 0.01 0.01 | -1.23 -1.25", "O6 | 0.88 -1.32 -1.30 | 0.04 -0.03 -0.01 | 0.01 0.01 | -1.23 -1.25", "In1 | -2.53 2.18 0.03 | 0.01 -0.01 -0.02 | 0.01 0.00 | 1.97 1.96", "In2 | 2.53 -2.18 -0.03 | -0.01 0.01 0.02 | 0.01 0.00 | 1.97 1.96", "In3 | 0.00 -2.54 2.18 | 0.02 0.02 -0.01 | 0.01 0.00 | 1.97 1.96", "In4 | 0.00 2.54 -2.18 | -0.02 -0.02 0.01 | 0.01 0.00 | 1.97 1.96", "O7 | -1.42 3.67 -0.97 | -0.01 0.06 0.00 | 0.01 0.00 | -1.30 -1.31"]}, "curves_in_HSE06": {"columns": "x | Q in u½Å | the cell's energy in eV above its own minimum, of Ru_In(+1) | of Ru_In(0). Brackets mark a point that the curve leaves out, as one charge's electrons are changing their state there or before it, and a dash one that wasn't obtained.", "points": ["-2.00 | -2.84 | 2.620 | –", "-1.50 | -2.13 | 1.417 | –", "-1.01 | -1.44 | 0.615 | –", "-0.51 | -0.73 | 0.151 | (0.757)", "0.00 | 0.00 | 0.000 | 0.511", "0.25 | 0.35 | 0.034 | 0.284", "0.50 | 0.71 | 0.134 | 0.125", "0.75 | 1.06 | 0.293 | 0.031", "1.00 | 1.42 | (0.507) | 0.000", "1.53 | 2.17 | (1.142) | 0.138", "2.11 | 2.99 | – | 0.601", "2.69 | 3.82 | – | 1.398", "3.31 | 4.69 | – | 2.594"]}, "host_crystal": {"primitive_cell_Å": ["5.0785 5.0785 5.0785", "5.0785 -5.0785 -5.0785", "-5.0785 5.0785 -5.0785"], "supercell_matrix": [[-1, 1, 0], [-1, -1, -2], [-1, -2, -1]], "nearest_image_Å": 14.4, "means_over_directions_in_r²SCAN": {"optical_permittivity": 4.31, "static_permittivity": 10.5, "mean_longitudinal_optical_phonon_meV": 70}, "masses_of_one_band_and_valley_in_HSE06": {"electron": {"density_of_states": 0.22, "harmonic_mean": 0.22}, "hole": {"density_of_states": 5.0, "harmonic_mean": 4.4}}}, "notes_on_the_results": {"notes_with_values_in_HSE06_unless_they_name_another_method": ["In HSE06, DD-r²SCAN and HISS the carrier changes its orbital on the defect between the minima. The curves keep to one orbital, so barriers beyond that change are less sure.", "In HSE06, DD-r²SCAN, HISS and r²SCAN a second electron changes its orbital between the two states, so a real capture probably passes through an excited state.", "In r²SCAN the level lies outside the gap, so one of the two charges would give up its carrier to a band."]}, "run_times": ["HSE06 relaxation and search for lower electronic states in our DFT code, 3 runs (160 atoms): 57 to 75 s each on one H100.", "HSE06 in our DFT code: both charges' relaxations, the points of both curves, and the searches for lower electronic states (160 atoms): 419 s on one H100.", "HSE06 relaxation of the perfect supercell, and band edges in the primitive cell, in our DFT code (160 atoms): 18 s on one H200.", "HSE06 electron–phonon couplings with the band edges in our DFT code (160 atoms): 368 s on one H100.", "DD-r²SCAN in our DFT code: both charges' relaxations, the points of both curves, and the searches for lower electronic states (160 atoms): 567 s on one H100.", "DD-r²SCAN relaxation of the perfect supercell, and band edges in the primitive cell, in our DFT code (160 atoms): 17 s on one H100.", "HISS in our DFT code: both charges' relaxations, the points of both curves, and the searches for lower electronic states (160 atoms): 471 s on one H100.", "HISS relaxation of the perfect supercell, and band edges in the primitive cell, in our DFT code (160 atoms): 38 s on one H200.", "r²SCAN in our DFT code: both charges' relaxations, the points of both curves, and the searches for lower electronic states (160 atoms): 2,542 s on 32 vCPUs (AMD EPYC 9755).", "r²SCAN relaxation of the perfect supercell, and band edges in the primitive cell, in our DFT code (160 atoms): 28 s on 32 vCPUs (AMD EPYC)."]}